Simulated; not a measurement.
{"formula": "Nb2O5", "space_group": "C2/c", "property": "core-level binding energy in X-ray photoemission", "of": {"line": "Nb 3d5/2"}, "method": {"name": "HSE06 without the valence electrons' spin–orbit coupling, with a core electron taken out of one atom in a supercell of 84 atoms, and the valence electrons relaxed (ΔSCF)", "program": "dft", "known_error": "In our tests without moments, this calculation in HSE06 put 15 measured lines of elements past Ti too low by 0.4 to 2.8 eV, so only differences between one element's crystals should be set against measurements."}, "notes": ["The hole leaves the supercell charged. The DFT code adds 0.37 eV for its periodic images, with the electrons' permittivity of 5.0 to 6.4 that it gives in r²SCAN.", "Counted from the valence band's top, an energy tells as much of that top as of the atom's charge, and a spectrum that is counted from the Fermi level would lie higher.", "The energies are the calculation's own, with no measured line to set their scale. In the supercell, the DFT code's search for a lower state of the electrons was off. Satellites, vibrations and surfaces are left out.", "The remaining notes are on the crystal's structure and ground state.", "In a wide-gap oxide of Ti, V, Nb, Ta, Mo or W, the gap in r²SCAN is typically 0 to 15% below the measured edge of absorption, by our tests."], "structure": {"cell": {"a": 12.795, "b": 4.893, "c": 5.579, "beta": 104.56}, "sites": [["Nb", "8f", 0.1403, 0.2423, 0.251], ["O", "4e", 0, 0.1058, 0.25], ["O", "8f", 0.1099, 0.4453, 0.9733], ["O", "8f", 0.2055, 0.07, 0.6281]], "relaxed_in": "r²SCAN", "starting_structure": "a measured one from the Crystallography Open Database"}, "values": {"binding_energy_from_the_valence_band_top_eV": 202.97, "counted_from": "the valence band's top"}, "ground_state": {"method": "r²SCAN", "program": "dft", "energy_above_hull_meV_per_atom": 0, "magnetic_order": "none"}, "notes_on_the_results": {"notes": ["The same calculation in plain r²SCAN gives 204.73 eV. Part of that difference is the core's own, and alike in all of the element's crystals."]}, "run_times": {"this_property": ["HSE06 single point (14 atoms, 36 k-points): 12 s on 16 vCPUs (AMD EPYC).", "r²SCAN DFPT permittivity and Born charges with their ground state (14 atoms, 60 k-points, 60-point k-mesh for the density and further k-points of its own for the field's response): 9 s on 16 vCPUs (AMD EPYC).", "pydefect, image-charge correction: 2 s on 4 vCPUs (AMD EPYC).", "HSE06 ΔSCF core-level binding energy from a ground state and a spin-polarised core-hole run (84 atoms, 9 k-points): 64 min on 32 vCPUs (AMD EPYC).", "r²SCAN single point (14 atoms, 54 k-points): 12 s on 4 vCPUs (AMD EPYC).", "r²SCAN ΔSCF core-level binding energy from a ground state and a spin-polarised core-hole run (84 atoms, 9 k-points): 2.5 min on 16 vCPUs (AMD EPYC).", "Together these used 35 vCPU-hours."]}}